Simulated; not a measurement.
{"formula": "La3In3Ga", "space_group": "C2/m", "property": "electric field gradients and quadrupole couplings", "method": {"name": "r²SCAN", "program": "dft", "known_error": "In our tests on 74 crystals, none a known magnet or with a U, 83 quadrupole couplings lay typically 10% from the measured ones, but small ones can be far off, and in four salts with nearly degenerate d orbitals Fe's Mössbauer splittings were mostly 1.6 to 3 times too large."}, "notes": ["The gradients are for atoms at rest. Vzz is the tensor's principal value of largest size. A coupling is the size of eQVzz/h, for the isotope's tabulated quadrupole moment Q (Stone, IAEA, INDC(NDS)-0833, 2021). A site's number counts its element's sites in the structure's order.", "Spin–orbit coupling is left out, which can move the gradients at and beside In. In our tests it moved some heavy elements' by next to nothing, and Bi's in Bi₂Se₃ by over half.", "The gradients are those of the magnetic state, whose order, uneven filling of the orbitals or slight distortion can give a site a gradient or an asymmetry that the structure's symmetry forbids. Where it makes a site's atoms differ, the largest is given. An NQR line leaves out the hyperfine field of that order, which would split it.", "The remaining notes are on the crystal's structure and ground state.", "r²SCAN can give a metal moments that are too large, or that the real one lacks, and can choose the wrong order."], "caution": "Some of these results are doubtful; see the notes after them.", "values": {"sites": {"La1": {"Vzz_1e21_V_per_m2": 5.28, "asymmetry": 0.63, "isotope": "139La", "quadrupole_coupling_size_MHz": 26.3, "highest_NQR_line_MHz": 5.4}, "La2": {"Vzz_1e21_V_per_m2": -1.81, "asymmetry": 0.47, "isotope": "139La", "quadrupole_coupling_size_MHz": 9.03, "highest_NQR_line_MHz": 1.89}, "La3": {"Vzz_1e21_V_per_m2": -2.38, "asymmetry": 0.36, "isotope": "139La", "quadrupole_coupling_size_MHz": 11.9, "highest_NQR_line_MHz": 2.51}, "In1": {"Vzz_1e21_V_per_m2": -7.47, "asymmetry": 0.91, "isotope": "115In", "quadrupole_coupling_size_MHz": 139, "highest_NQR_line_MHz": 21.6}, "In2": {"Vzz_1e21_V_per_m2": 6.22, "asymmetry": 0.88, "isotope": "115In", "quadrupole_coupling_size_MHz": 116, "highest_NQR_line_MHz": 18.1}, "In3": {"Vzz_1e21_V_per_m2": 7.81, "asymmetry": 0.73, "isotope": "115In", "quadrupole_coupling_size_MHz": 146, "highest_NQR_line_MHz": 23.2}, "Ga": {"Vzz_1e21_V_per_m2": 2.29, "asymmetry": 0.11, "Vzz_axis": "at 18° to its shortest bond (to In)", "isotope": "69Ga", "quadrupole_coupling_size_MHz": 9.49, "highest_NQR_line_MHz": 4.75}}}, "structure": {"cell": {"a": 11.977, "b": 4.663, "c": 15.739, "beta": 108.41}, "sites": [["La", "4i", 0.0166, 0, 0.384], ["La", "4i", 0.1071, 0, 0.9217], ["La", "4i", 0.2372, 0, 0.2316], ["In", "4i", 0.3424, 0, 0.4598], ["In", "4i", 0.3915, 0, 0.923], ["In", "4i", 0.4794, 0, 0.7674], ["Ga", "4i", 0.2758, 0, 0.6197]], "relaxed_in": "r²SCAN", "starting_structure": "a calculated one from the Alexandria database"}, "ground_state": {"method": "r²SCAN", "program": "dft", "energy_above_hull_meV_per_atom": 45, "magnetic_order": "antiferromagnetic", "kind_of_order_is_decided_in_this_method": false}, "notes_on_the_results": {"notes": ["By Löwdin's projections, Ga's p orbital along the axis of Vzz holds 0.72 electrons, and the two across it 0.79 each on average. These counts move charge from anions to cations, so they compare only between sites with like neighbours, and to about 0.03 electron. In our tests an imbalance of under 0.2 electron followed the gradient poorly.", "At La1, La2, La3, In1, In2 and In3, a coarser mesh of k-points may change the gradient by up to a quarter, or by 0.04 × 10²¹ V/m² where it is small.", "Where the asymmetry is near 1, Vzz's sign and axis say little.", "The remaining notes are on the crystal's structure and ground state.", "The magnetic order is undecided, since the lowest states are too close to rank with confidence."]}, "run_times": {"this_property": ["r²SCAN single point with electric field gradients, 2 runs (28 atoms, spin-polarised): 2.6 min (80 k-points) and 9.2 min (150 k-points) on 16 vCPUs.", "r²SCAN single point (28 atoms, 150 k-points, spin-polarised): 10 min on 16 vCPUs (AMD EPYC).", "Together these used 5.9 vCPU-hours."]}}